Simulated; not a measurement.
{"formula": "NaNO3", "space_group": "R-3c", "property": "band gap under pressure", "method": {"name": "r²SCAN, from cells of slightly less and more volume with the shape and atoms relaxed, at 0 K", "program": "dft", "known_error": "In our tests of r²SCAN on nine mostly stiff crystals without moments, the gap's dE/d ln V was on average 1.0 eV from the measured one and its dE/dP 7 meV per GPa, though a soft crystal's error per GPa can be many times that."}, "notes": ["The remaining notes are on the crystal's structure and ground state.", "The gap in r²SCAN is typically 20 to 30% too narrow, by our tests."], "caution": "Some of these results are doubtful; see the notes after them.", "values": {"gap_slope_with_pressure_meV_per_GPa": 20.7, "gap_slope_with_log_volume_eV": -0.64, "least_direct_gap_slope_with_log_volume_eV": -0.72, "hydrostatic_bulk_modulus_GPa": 30.8}, "measured": ["The measured bulk modulus is 25.8 GPa (quoted by Hazen and Finger, Journal of Applied Physics, 1979).", "Crystals usually soften as they warm, so a modulus that is measured at room temperature tends to lie below the true one at 0 K.", "Measured: bulk modulus 26.2 GPa.", "Measured: bulk modulus 26.7 GPa."], "structure": {"cell": {"a": 5.075, "c": 16.39}, "sites": [["Na", "6b", 0, 0, 0], ["N", "6a", 0, 0, 0.25], ["O", "18e", 0.2466, 0, 0.25]], "relaxed_in": "r²SCAN", "starting_structure": "a measured one from the Crystallography Open Database"}, "ground_state": {"method": "r²SCAN", "program": "dft", "energy_above_hull_meV_per_atom": 0, "band_gap_eV": 3.65, "magnetic_order": "none"}, "notes_on_the_results": {"notes": ["With 2% less and more volume (steps of 0.02 in ln V), and the shape and atoms relaxed, the pressure changes by +0.65 and −0.58 GPa, which is a bulk modulus of 30.8 GPa. Each 1% of volume changes a by 0.19% and c by 0.63%.", "The r²SCAN gap changes by +13 meV when squeezed and by −13 meV when stretched, so dE/d ln V is −0.64 eV and dE/dP is 20.7 meV per GPa.", "The least direct gap changes by +14 meV when squeezed and by −14 meV when stretched, so its dE/d ln V is −0.72 eV and its dE/dP is 23.5 meV per GPa.", "A slope of under 1 eV in the volume is within the method's error, so even its sign is unsure."]}, "run_times": {"this_property": ["r²SCAN relaxation in a fixed cell, 5 runs (10 atoms, 432 k-points): from 4 s (1 step) to 8 s (3 steps) on 16 vCPUs (AMD EPYC), summing to 33 s.", "r²SCAN single point with band energies, 3 runs (10 atoms, 108 k-points, bands at 40 k-points): 6 to 7 s each on 4 vCPUs (AMD EPYC), summing to 20 s.", "Together these used 10 vCPU-minutes."]}}